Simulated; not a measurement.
{"subject": "A step of wet etching: the Si–C bond of SiF₃–CH₃, attacked in water by water, with 6 further water molecules", "context": "The cluster is a free molecule that stands for one site of a low-k organosilicate, with no lattice to hold it. The etchant is met in rinses and every aqueous bath. Clusters and etchants are crossed systematically, so this needn't be a workable etch, and one step's rate isn't a film's etch rate.", "cluster_smiles": "F[Si:1](F)(F)[CH3:2]", "etchant_smiles": "[OH2:3]", "numbered_atoms": "1 is the centre, 2 leaves it, and 3 or an atom like it attacks. Protons on N, O, S and halogens are free to move, so the names are of the starting forms.", "total_charge": 0, "method": {"search": "A learned potential (OrbMol-v2), with a correction for the solvent that we fitted to DFT, searched at random for the complexes, intermediates and saddles, with protons passing directly or by way of the other molecules. It kept only paths on which the named etchant breaks the named bond, though a water may bind the centre too, and which leave the cluster's other bonds whole. So an attack by another of the molecules, on another bond or on a capping group may be faster. Most of that search ran on a quicker network that we taught to copy the potential, which then refined the lowest. All structures are closed shells, so no path by way of radicals, or of the solid's own electrons and holes, was searched.", "structures_and_vibrations": "B3LYP-D4 in PySCF, in a C-PCM continuum of water with SMD's radii (but at least 2 Å for metals), then converged the lowest candidates, followed each saddle downhill to both its ends by relaxations in short steps, and gave the vibrations, by differences of its forces. Its basis is def2-SVP on H to F, and def2-TZVP on heavier atoms without the main groups' f functions, with diffuse functions on N, chalcogens and halogens. Every structure, vibration and energy here is from DFT or beyond. ", "energies": "Final energies are single points by PySCF, in the def2-TZVPD basis with density fitting, in SMD's continuum of water at 25 °C, with SMD18's radii for Br and I and at least 2 Å for each metal. Elements past Kr have def2's scalar-relativistic core potentials, and there is no other relativity, no spin–orbit coupling and no counterpoise correction. The second continuum is C-PCM, with 1.2 times the van der Waals radii (1.32 Å for H, and at least 2.4 Å for metals) and no surface tensions. The values in a vacuum are on the same structures. There most ions with two or more negative charges don't bind their last electrons, which only the basis holds in. CCSD(T) is a composite estimate of its basis limit in a vacuum, with ωB97M-V's solvation energy added: Hartree–Fock in quadruple zeta, MP2's correlation extrapolated from triple and quadruple zeta (both by PySCF), and Psi4's DLPNO-CCSD(T) less its local MP2 in triple zeta, with its normal cut-offs, but for a tight one on pairs and looser ones on triples. The bases are jun-cc-pV(n+d)Z for H, B to F and Al to Cl, cc-pwCVnZ for the d block, and aug-cc-pwCVnZ less its highest diffuse shell for the heavier p block, with core potentials from Cu on. The d block's outer cores and the heavier p block's d shells are correlated, and other cores are frozen. On 14 small reactions of ours, the local approximation was 0.014 eV (0.6% of their mean size) from canonical CCSD(T) on average, and at most 0.04 eV (3%), and bound every complex a little too weakly.", "charges_and_bond_orders": "Charges, Wiberg's bond orders (both in intrinsic atomic orbitals) and frontier levels are ωB97M-V's in SMD. Atoms are numbered by their lines in that point's own structure, and angles are in degrees.", "free_energies": "A free energy adds to each method's energy the zero-point and thermal terms of a rigid rotor and harmonic oscillator, with Grimme's free-rotor entropy for soft modes, at 1 mol/L. Each state is the lowest arrangement that was found for it, with no symmetry number or entropy of conformers, so values are for one bond. Changes of conformer and of hydrogen bonds, the moves of protons away from an intermediate's centre or within the reactants' and products' complexes, and a metal's uptake of water are all taken to be fast.", "barriers_and_rates": "The barrier is the largest rise in free energy along the path, from the separate reactants, their complex, or any intermediate that is reached before that rise's top. B3LYP-D4, with estimated thermal terms, judges which minima off the path are so reached. But where such a minimum seemed deep enough to raise the barrier, and its way in lay within about 30 kJ/mol of that top, ωB97M-V at 25 °C settles it for all methods. Every method's barrier is along the path that is lowest by ωB97M-V, which needn't be its own lowest. Rates are Eyring's, with no tunnelling or recrossing. The continuum is that of pure water at 25 °C at every temperature, which is a rough stand-in for a hot or concentrated bath, and its own entropy is counted in the energy. Bringing molecules together costs a gas's entropy here, so a barrier from the separate reactants probably grows too fast with temperature, by roughly 15 kJ/mol in 100 K, and these rates give no reliable activation energy."}, "known_errors": "These calculations missed their check against measurements, in every method. On 31 measured rates of molecules in water, ωB97M-V's barriers are 13 kJ/mol (17%) off on average, which is over a hundredfold in rate. It orders 49 of 53 clearly different pairs of molecules' rates rightly, but its differences are about as far off as the measured ones are large. Against 19 etch rates of Si, Ge and their compounds, each taken as one site's barrier, it's 27 kJ/mol (30%) off, and orders only 16 of 21 clear pairs rightly, so it doesn't predict selectivities. Its 22 activation energies are 30 kJ/mol (51%) too low on average. No molecule tested an oxidation, fluoride's attack on Si, or any bond of Si or Ge but Si–O, and nothing tested HfO₂, ZrO₂, a low-k film or any III–V compound but AlN. In our own tests, three new searches in place of the one, with an earlier and less thorough way of following them up, moved 102 barriers by 4 kJ/mol (6%) on average, 13 of them by over 10, and by at most 26. Converging and vibrating the structures again in a triple-zeta basis on every atom moved 21 smaller cases' barriers by 1.2 kJ/mol (1.4%) on average, and by at most 4. The forces leave out the grid's response. Adding it, on a finer grid, moved 34 structures' free energies by 0.3 kJ/mol on average (0.4% of a typical barrier), and by at most 3.", "separate_reactants": {"about": "The zero of every level is the cluster alone at 1 mol/L, and the etchant together with its waters at 7.9 mol/L, which is pure water's 55.3 shared among such clusters, each in the continuum.", "cluster": {"centre": "Si2", "centre's_charge": 2.04, "centre's_neighbours": [{"atoms": "Si2–C1", "group": "CH₃, which leaves", "length_ang": 1.815, "bond_order": 0.85, "charge": -0.97}, {"atoms": "Si2–F3", "group": "F", "length_ang": 1.599, "bond_order": 0.65, "charge": -0.57, "hydrogen_bonds_accepted": 0, "angle_from_the_leaving_atom": 113}, {"atoms": "Si2–F4", "group": "F", "length_ang": 1.599, "bond_order": 0.65, "charge": -0.57, "hydrogen_bonds_accepted": 0, "angle_from_the_leaving_atom": 113}, {"atoms": "Si2–F5", "group": "F", "length_ang": 1.599, "bond_order": 0.65, "charge": -0.57, "hydrogen_bonds_accepted": 0, "angle_from_the_leaving_atom": 113}], "highest_filled_eV": -12.514, "lowest_empty_eV": 0.85}, "etchant_with_its_waters": {"molecules": "7 H₂O", "highest_filled_eV": -11.264}}, "mechanism": "associative: the centre takes a new group, and the bond breaks afterwards", "lowest_path_found": [{"point": "the reactants' complex", "molecules": "SiCH₃F₃ + 7 H₂O", "free_energy_at_25_C_kJ_per_mol": {"ωB97M-V": 25.5, "PBE0-D3(BJ)": 27.1, "r²SCAN-D4": 23.8, "LC-ωPBE-D3(BJ)": 25.9, "ωB97M-V in C-PCM": 30.8}, "energy_without_thermal_terms_by_ωB97M-V_kJ_per_mol": -16.2, "centre": "Si2", "centre's_charge": 2.01, "centre's_neighbours": [{"atoms": "Si2–C5", "group": "CH₃, which leaves", "length_ang": 1.816, "bond_order": 0.85, "charge": -0.96}, {"atoms": "Si2–F1", "group": "F", "length_ang": 1.594, "bond_order": 0.66, "charge": -0.57, "hydrogen_bonds_accepted": 0, "angle_from_the_leaving_atom": 114}, {"atoms": "Si2–F3", "group": "F", "length_ang": 1.602, "bond_order": 0.65, "charge": -0.57, "hydrogen_bonds_accepted": 0, "angle_from_the_leaving_atom": 112}, {"atoms": "Si2–F4", "group": "F", "length_ang": 1.599, "bond_order": 0.65, "charge": -0.57, "hydrogen_bonds_accepted": 0, "angle_from_the_leaving_atom": 114}]}, {"point": "saddle 1", "what": "Between the two ends of its descents, Si2–O6 forms.", "unstable_mode_per_cm": "64i", "that_mode_mostly_changes": ["Si2–O6"], "free_energy_at_25_C_kJ_per_mol": {"ωB97M-V": 35.5, "PBE0-D3(BJ)": 38.0, "r²SCAN-D4": 34.6, "LC-ωPBE-D3(BJ)": 38.9, "ωB97M-V in C-PCM": 38.3}, "energy_without_thermal_terms_by_ωB97M-V_kJ_per_mol": -12.9, "centre": "Si2", "centre's_charge": 2.01, "centre's_neighbours": [{"atoms": "Si2–C5", "group": "CH₃, which leaves", "length_ang": 1.823, "bond_order": 0.85, "charge": -0.95}, {"atoms": "Si2–F1", "group": "F", "length_ang": 1.6, "bond_order": 0.65, "charge": -0.57, "hydrogen_bonds_accepted": 0, "angle_from_the_leaving_atom": 117}, {"atoms": "Si2–F3", "group": "F", "length_ang": 1.6, "bond_order": 0.65, "charge": -0.57, "hydrogen_bonds_accepted": 0, "angle_from_the_leaving_atom": 116}, {"atoms": "Si2–F4", "group": "F", "length_ang": 1.612, "bond_order": 0.63, "charge": -0.59, "hydrogen_bonds_accepted": 0, "angle_from_the_leaving_atom": 109}, {"atoms": "Si2–O6", "group": "OH₂", "length_ang": 2.91, "bond_order": 0.06, "charge": -0.77, "hydrogen_bonds_accepted": 1, "angle_from_the_leaving_atom": 79}]}, {"point": "intermediate 1", "what": "an adduct", "molecules": "SiCH₅OF₃ + 6 H₂O", "free_energy_at_25_C_kJ_per_mol": {"ωB97M-V": 33.6, "PBE0-D3(BJ)": 31.8, "r²SCAN-D4": 24.9, "LC-ωPBE-D3(BJ)": 31.7, "ωB97M-V in C-PCM": 40.1}, "energy_without_thermal_terms_by_ωB97M-V_kJ_per_mol": -23.9, "centre": "Si2", "centre's_charge": 1.92, "centre's_neighbours": [{"atoms": "Si2–C5", "group": "CH₃, which leaves", "length_ang": 1.856, "bond_order": 0.8, "charge": -0.94}, {"atoms": "Si2–F1", "group": "F", "length_ang": 1.728, "bond_order": 0.48, "charge": -0.63, "hydrogen_bonds_accepted": 1, "angle_from_the_leaving_atom": 94}, {"atoms": "Si2–F3", "group": "F", "length_ang": 1.7, "bond_order": 0.51, "charge": -0.65, "hydrogen_bonds_accepted": 0, "angle_from_the_leaving_atom": 97}, {"atoms": "Si2–F4", "group": "F", "length_ang": 1.654, "bond_order": 0.59, "charge": -0.58, "hydrogen_bonds_accepted": 1, "angle_from_the_leaving_atom": 120}, {"atoms": "Si2–O11", "group": "OH₂", "length_ang": 1.737, "bond_order": 0.57, "charge": -0.73, "hydrogen_bonds_accepted": 0, "angle_from_the_leaving_atom": 121}]}, {"point": "saddle 2", "what": "Between the two ends of its descents, H18 moves from O11 to O7 and H19 moves from O7 to O8.", "unstable_mode_per_cm": "559i", "that_mode_mostly_changes": ["O7–H18", "O11–H18"], "free_energy_at_25_C_kJ_per_mol": {"ωB97M-V": 31.2, "PBE0-D3(BJ)": 27.0, "r²SCAN-D4": 18.9, "LC-ωPBE-D3(BJ)": 26.2, "ωB97M-V in C-PCM": 38.7}, "energy_without_thermal_terms_by_ωB97M-V_kJ_per_mol": -14.9, "note": "By ωB97M-V, with the thermal terms, it lies under a neighbouring minimum, and so is no barrier from that side.", "centre": "Si2", "centre's_charge": 1.91, "centre's_neighbours": [{"atoms": "Si2–C5", "group": "CH₃, which leaves", "length_ang": 1.859, "bond_order": 0.79, "charge": -0.93}, {"atoms": "Si2–F1", "group": "F", "length_ang": 1.744, "bond_order": 0.46, "charge": -0.63, "hydrogen_bonds_accepted": 1, "angle_from_the_leaving_atom": 93}, {"atoms": "Si2–F3", "group": "F", "length_ang": 1.704, "bond_order": 0.51, "charge": -0.66, "hydrogen_bonds_accepted": 0, "angle_from_the_leaving_atom": 96}, {"atoms": "Si2–F4", "group": "F", "length_ang": 1.665, "bond_order": 0.57, "charge": -0.58, "hydrogen_bonds_accepted": 1, "angle_from_the_leaving_atom": 119}, {"atoms": "Si2–O11", "group": "OH₂", "length_ang": 1.708, "bond_order": 0.63, "charge": -0.78, "hydrogen_bonds_accepted": 0, "angle_from_the_leaving_atom": 122}], "other_changing_bonds": [{"atoms": "O7–H18", "length_ang": 1.212, "bond_order": 0.41}, {"atoms": "O7–H19", "length_ang": 1.028, "bond_order": 0.65}, {"atoms": "O8–H19", "length_ang": 1.547, "bond_order": 0.19}, {"atoms": "O11–H18", "length_ang": 1.2, "bond_order": 0.42}]}, {"point": "intermediate 2", "what": "an adduct", "molecules": "SiCH₄OF₃⁻ + H₃O⁺ + 5 H₂O", "free_energy_at_25_C_kJ_per_mol": {"ωB97M-V": 23.9, "PBE0-D3(BJ)": 21.4, "r²SCAN-D4": 14.3, "LC-ωPBE-D3(BJ)": 20.6, "ωB97M-V in C-PCM": 33.2}, "energy_without_thermal_terms_by_ωB97M-V_kJ_per_mol": -33.9, "centre": "Si2", "centre's_charge": 1.9, "centre's_neighbours": [{"atoms": "Si2–C5", "group": "CH₃, which leaves", "length_ang": 1.86, "bond_order": 0.78, "charge": -0.94}, {"atoms": "Si2–F1", "group": "F", "length_ang": 1.651, "bond_order": 0.59, "charge": -0.6, "hydrogen_bonds_accepted": 0, "angle_from_the_leaving_atom": 118}, {"atoms": "Si2–F3", "group": "F", "length_ang": 1.739, "bond_order": 0.47, "charge": -0.62, "hydrogen_bonds_accepted": 1, "angle_from_the_leaving_atom": 95}, {"atoms": "Si2–F4", "group": "F", "length_ang": 1.768, "bond_order": 0.45, "charge": -0.63, "hydrogen_bonds_accepted": 1, "angle_from_the_leaving_atom": 93}, {"atoms": "Si2–O11", "group": "OH", "length_ang": 1.684, "bond_order": 0.69, "charge": -0.88, "hydrogen_bonds_accepted": 1, "angle_from_the_leaving_atom": 123}]}, {"point": "saddle 3", "what": "Between the two ends of its descents, Si2–C5 breaks and H18 moves from O7 to C5.", "unstable_mode_per_cm": "1132i", "that_mode_mostly_changes": ["O7–H18", "C5–H18"], "free_energy_at_25_C_kJ_per_mol": {"ωB97M-V": 145.3, "PBE0-D3(BJ)": 137.8, "r²SCAN-D4": 124.4, "LC-ωPBE-D3(BJ)": 140.8, "ωB97M-V in C-PCM": 149.3}, "energy_without_thermal_terms_by_ωB97M-V_kJ_per_mol": 94.5, "centre": "Si2", "centre's_charge": 1.99, "centre's_neighbours": [{"atoms": "Si2–C5", "group": "CH₄, which leaves", "length_ang": 2.054, "bond_order": 0.42, "charge": -0.87}, {"atoms": "Si2–F1", "group": "F", "length_ang": 1.636, "bond_order": 0.6, "charge": -0.6, "hydrogen_bonds_accepted": 0, "angle_from_the_leaving_atom": 112}, {"atoms": "Si2–F3", "group": "F", "length_ang": 1.672, "bond_order": 0.53, "charge": -0.63, "hydrogen_bonds_accepted": 0, "angle_from_the_leaving_atom": 85}, {"atoms": "Si2–F4", "group": "F", "length_ang": 1.679, "bond_order": 0.53, "charge": -0.63, "hydrogen_bonds_accepted": 0, "angle_from_the_leaving_atom": 85}, {"atoms": "Si2–O6", "group": "OH", "length_ang": 1.649, "bond_order": 0.75, "charge": -0.88, "hydrogen_bonds_accepted": 1, "angle_from_the_leaving_atom": 133}], "other_changing_bonds": [{"atoms": "C5–H18", "length_ang": 1.305, "bond_order": 0.49}, {"atoms": "O7–H18", "length_ang": 1.361, "bond_order": 0.29}]}, {"point": "the products' complex", "molecules": "SiH₂O₂F₃⁻ + CH₄ + H₃O⁺ + 4 H₂O", "free_energy_at_25_C_kJ_per_mol": {"ωB97M-V": -68.6, "PBE0-D3(BJ)": -63.1, "r²SCAN-D4": -80.0, "LC-ωPBE-D3(BJ)": -68.5, "ωB97M-V in C-PCM": -56.7}, "energy_without_thermal_terms_by_ωB97M-V_kJ_per_mol": -125.4, "centre": "Si2", "centre's_charge": 2.0, "centre's_neighbours": [{"atoms": "Si2–C5", "group": "CH₄, which leaves", "length_ang": 4.276, "bond_order": 0, "charge": -0.67}, {"atoms": "Si2–F1", "group": "F", "length_ang": 1.688, "bond_order": 0.51, "charge": -0.65, "hydrogen_bonds_accepted": 0}, {"atoms": "Si2–F3", "group": "F", "length_ang": 1.729, "bond_order": 0.48, "charge": -0.63, "hydrogen_bonds_accepted": 1}, {"atoms": "Si2–F4", "group": "F", "length_ang": 1.639, "bond_order": 0.6, "charge": -0.6, "hydrogen_bonds_accepted": 0}, {"atoms": "Si2–O8", "group": "OH", "length_ang": 1.673, "bond_order": 0.68, "charge": -0.88, "hydrogen_bonds_accepted": 1}, {"atoms": "Si2–O11", "group": "OH", "length_ang": 1.676, "bond_order": 0.68, "charge": -0.89, "hydrogen_bonds_accepted": 1}]}], "barrier": {"at_25_C_kJ_per_mol": {"ωB97M-V": 145.3, "PBE0-D3(BJ)": 137.8, "r²SCAN-D4": 124.4, "LC-ωPBE-D3(BJ)": 140.8, "ωB97M-V in C-PCM": 149.3}, "range_over_the_methods_kJ_per_mol": 24.9, "that_range_as_percent_of_ωB97M-V's_barrier": 17, "by_ωB97M-V_it_runs": "from the separate reactants to saddle 3", "its_parts_by_ωB97M-V_kJ_per_mol": {"energy_in_a_vacuum": 107.0, "the_continuum": -12.5, "zero_point_energy": -0.4, "thermal_enthalpy": -3.6, "minus_T_times_entropy": 54.8}, "the_same_rise_by_the_structures'_B3LYP-D4_kJ_per_mol": 144.9}, "rates": [{"celsius": 25, "barrier_by_ωB97M-V_kJ_per_mol": 145.3, "log10_of_the_rate_per_second_in_pure_water": {"ωB97M-V": -12.7, "PBE0-D3(BJ)": -11.3, "r²SCAN-D4": -9.0, "LC-ωPBE-D3(BJ)": -11.9, "ωB97M-V in C-PCM": -13.4}}, {"celsius": 80, "barrier_by_ωB97M-V_kJ_per_mol": 155.8, "log10_of_the_rate_per_second_in_pure_water": {"ωB97M-V": -10.2, "PBE0-D3(BJ)": -9.1, "r²SCAN-D4": -7.1, "LC-ωPBE-D3(BJ)": -9.5, "ωB97M-V in C-PCM": -10.8}}, {"celsius": 160, "barrier_by_ωB97M-V_kJ_per_mol": 171.2, "log10_of_the_rate_per_second_in_pure_water": {"ωB97M-V": -7.7, "PBE0-D3(BJ)": -6.8, "r²SCAN-D4": -5.2, "LC-ωPBE-D3(BJ)": -7.1, "ωB97M-V in C-PCM": -8.2}}], "net_reaction": {"about": "That bond's reaction with the neutral reagent, between separate molecules in the continuum with no explicit water, each at 1 mol/L but for water, which is pure. Against eight measured equilibria, ωB97M-V's net reactions are 28 kJ/mol (109%) too favourable for the four in which HF replaces a borate's OH, and 6 (47%) off on average for the rest.", "smiles": "C[Si](F)(F)F + O >> C + O[Si](F)(F)F", "free_energy_at_25_C_kJ_per_mol": {"ωB97M-V": -81.3, "PBE0-D3(BJ)": -76.2, "r²SCAN-D4": -86.6, "LC-ωPBE-D3(BJ)": -76.2, "CCSD(T)": -84.9, "ωB97M-V in C-PCM": -90.8}, "energy_without_thermal_terms_by_ωB97M-V_kJ_per_mol": -70.7}, "other_saddles_or_held_points": {"about": "These are the structures' own B3LYP-D4 energies, with no thermal terms, above the reactants' complex. None is on the paths above.", "list": [{"between": ["the reactants' complex", "an adduct"], "is_a_saddle": true, "energy_kJ_per_mol": 33.6, "changing_bonds_ang": ["Si–O 2.70", "Si–O 1.98"]}, {"between": ["the products' complex", "intermediate 1"], "is_a_saddle": true, "energy_kJ_per_mol": 130.4, "changing_bonds_ang": ["Si–C 2.04", "C–H 1.32", "O–H 1.34"]}, {"between": ["the products' complex", "an adduct"], "is_a_saddle": true, "energy_kJ_per_mol": 133.4, "changing_bonds_ang": ["Si–C 2.11", "C–H 1.39", "O–H 1.25"]}]}, "starts_in_the_search": 8775, "series": ["Si–CH₃, with OH or F on the centre, in which what changes is the number of F groups on the centre", "SiF₃ bound to an organic group, in which what changes is the group that leaves", "SiF₃ bound to a bridging C, in which what changes is the group that leaves", "SiF₃–CH₃ with each etchant"], "structures_ang": {"the separate cluster": ["C -0.373 -0.771 -0.523", "Si 0.302 0.623 0.422", "F 0.434 0.323 1.987", "F 1.766 1.061 -0.048", "F -0.587 1.948 0.321", "H 0.281 -1.651 -0.417", "H -0.444 -0.506 -1.590", "H -1.378 -1.027 -0.152"], "the reactants' complex": ["F -0.807 0.020 0.451", "Si -2.045 0.859 -0.098", "F -3.310 -0.103 0.103", "F -1.863 0.949 -1.684", "C -2.269 2.467 0.716", "O -1.116 -3.114 -0.129", "O 0.918 2.294 -0.826", "O 1.488 1.940 1.834", "O 1.751 -0.206 -1.625", "O 0.604 -2.499 1.904", "O -0.279 -1.825 -2.380", "O 2.370 -0.613 1.064", "H -2.419 2.316 1.797", "H -1.384 3.100 0.562", "H -3.153 2.977 0.304", "H -1.101 -4.076 -0.242", "H -0.479 -2.930 0.609", "H 1.446 2.977 -1.265", "H 1.242 1.437 -1.197", "H 1.242 2.148 0.898", "H 0.645 1.900 2.309", "H 2.454 -0.296 -2.285", "H 1.012 -0.800 -1.930", "H 1.129 -3.246 2.228", "H 1.270 -1.821 1.610", "H -1.028 -1.293 -2.686", "H -0.607 -2.297 -1.571", "H 2.083 0.254 1.433", "H 2.206 -0.522 0.098"], "saddle 1": ["F 2.241 -0.616 -2.932", "Si 2.815 -1.225 -1.569", "F 3.607 -0.067 -0.800", "F 4.008 -2.170 -2.100", "C 1.659 -2.213 -0.562", "O 0.847 0.797 -0.857", "O -2.480 1.893 -0.023", "O -1.606 -0.510 -1.172", "O -1.698 -1.816 1.229", "O -1.608 0.735 2.268", "O -0.256 3.308 -0.963", "O 1.116 0.716 1.892", "H 1.279 -1.636 0.291", "H 0.804 -2.529 -1.179", "H 2.175 -3.112 -0.190", "H 0.015 0.302 -1.025", "H 0.968 0.744 0.120", "H -2.313 1.078 -0.545", "H -1.763 2.504 -0.313", "H -1.860 -1.040 -1.942", "H -1.681 -1.107 -0.385", "H -2.534 -2.260 1.435", "H -1.729 -0.964 1.726", "H -2.055 1.068 3.061", "H -1.977 1.248 1.498", "H 0.194 3.859 -0.304", "H 0.238 2.448 -0.958", "H 0.158 0.721 2.131", "H 1.438 -0.156 2.168"], "intermediate 1": ["F 0.000 0.202 -2.185", "Si 1.352 -0.624 -1.496", "F 2.520 -1.416 -0.547", "F 0.422 -1.990 -1.432", "C 2.439 -0.315 -2.968", "O -2.262 1.416 1.135", "O -1.590 -2.359 0.582", "O -0.960 -0.505 2.593", "O -2.515 -0.231 -0.975", "O 1.667 0.055 2.242", "O 1.238 0.524 -0.198", "O -0.187 2.610 -0.096", "H 2.682 0.760 -3.016", "H 1.909 -0.566 -3.900", "H 3.382 -0.878 -2.927", "H -3.086 1.858 1.392", "H -1.479 0.240 2.197", "H 1.521 0.301 0.776", "H -0.791 -2.442 0.033", "H -1.319 -1.791 1.339", "H -1.699 -0.036 -1.477", "H -2.290 -1.049 -0.471", "H -2.479 0.848 0.343", "H 2.203 -0.733 2.423", "H 0.736 -0.189 2.488", "H -0.985 2.321 0.419", "H 0.638 1.371 -0.208", "H 0.262 3.267 0.458", "H -1.329 -0.647 3.478"], "saddle 2": ["F 0.257 0.842 -1.988", "Si 1.318 -0.374 -1.325", "F 2.163 -1.597 -0.494", "F 0.065 -1.450 -1.537", "C 2.564 -0.147 -2.685", "O -2.187 1.420 1.204", "O 1.335 -0.354 2.353", "O -1.187 -0.836 2.453", "O -2.414 0.709 -1.397", "O -1.490 -2.682 0.433", "O 1.362 0.538 0.118", "O 0.085 2.781 0.542", "H 2.860 0.912 -2.754", "H 2.107 -0.412 -3.653", "H 3.467 -0.758 -2.547", "H -2.995 1.848 1.524", "H -1.594 -0.024 2.065", "H 1.419 0.057 1.216", "H 0.340 -0.588 2.457", "H 1.833 -1.184 2.441", "H -1.470 0.720 -1.667", "H -2.699 -0.209 -1.522", "H -2.375 1.140 0.268", "H -1.117 -3.553 0.642", "H -0.924 -2.331 -0.281", "H -0.771 2.415 0.878", "H 0.882 1.425 0.189", "H 0.491 3.226 1.302", "H -1.325 -1.534 1.767"], "intermediate 2": ["F 1.517 0.385 -0.511", "Si 0.636 1.774 -0.371", "F 0.572 1.477 1.341", "F 0.633 1.837 -2.138", "C 1.547 3.390 -0.231", "O 1.018 -2.817 0.352", "O 0.770 -0.998 2.373", "O -2.345 -0.675 0.133", "O -1.895 -1.590 2.660", "O -0.828 -2.090 -1.290", "O -1.045 1.682 -0.390", "O 0.107 -0.602 -3.197", "H 1.079 4.155 -0.871", "H 2.581 3.258 -0.594", "H 1.592 3.767 0.800", "H -1.480 -1.511 -0.702", "H 1.012 -2.161 1.095", "H -1.425 1.834 -1.269", "H 0.768 -0.078 2.020", "H 1.401 -1.001 3.108", "H -2.294 -1.058 3.366", "H -0.930 -1.386 2.695", "H -2.236 -0.970 1.074", "H -0.458 -1.497 -2.034", "H -0.055 -2.374 -0.679", "H -0.540 -0.494 -3.912", "H 1.910 -2.775 -0.026", "H 0.301 0.309 -2.878", "H -1.913 0.211 0.073"], "saddle 3": ["F -3.601 -0.210 1.223", "Si -1.976 -0.180 1.035", "F -1.932 -1.803 0.637", "F -1.876 1.370 1.675", "C -0.984 -0.747 2.742", "O -1.452 0.267 -0.463", "O 1.154 -0.377 1.292", "O 1.758 1.753 -0.272", "O -0.668 2.793 -0.971", "O -0.015 -1.186 -2.207", "O 1.515 -2.465 -0.353", "O 2.123 0.474 -2.621", "H -2.060 -0.813 3.003", "H -0.583 -0.025 3.465", "H -0.612 -1.767 2.905", "H -1.249 1.229 -0.611", "H 1.971 1.053 -3.383", "H -0.092 -0.474 1.829", "H 1.345 0.434 0.747", "H 2.546 2.251 -0.008", "H 1.976 1.333 -1.149", "H -1.007 3.459 -0.354", "H 0.252 2.600 -0.668", "H -0.625 -0.684 -1.603", "H -0.570 -1.586 -2.893", "H 1.079 -3.259 -0.008", "H 0.939 -2.151 -1.093", "H 1.337 -0.125 -2.591", "H 1.309 -1.164 0.696"], "the products' complex": ["F -1.039 -2.720 1.762", "Si -1.410 -1.889 0.340", "F -1.846 -1.072 -1.120", "F -2.350 -3.141 -0.143", "C -0.460 2.272 0.076", "O 2.794 0.828 -0.101", "O -0.975 0.743 -2.968", "O 0.212 -1.882 -0.071", "O 1.338 -0.378 -2.075", "O 1.767 -0.730 1.638", "O -2.050 -0.642 1.260", "O -0.130 0.343 3.012", "H -0.110 2.674 1.037", "H -0.100 2.910 -0.744", "H -0.072 1.254 -0.056", "H 2.296 0.493 -0.890", "H 0.494 -1.401 -0.887", "H -1.559 2.247 0.066", "H -1.261 0.472 -3.854", "H -1.434 0.134 -2.354", "H 0.588 0.089 -2.525", "H 1.821 -0.844 -2.774", "H 2.527 1.755 -0.001", "H 2.210 -0.034 1.015", "H 1.092 -0.252 2.246", "H -0.234 -0.069 3.885", "H -2.397 0.099 0.742", "H -0.900 0.026 2.479", "H 1.189 -1.288 1.005"]}, "run_times": ["search by a learned potential (OrbMol-v2) plus a model of solvation (29 atoms): 997 s on 32 vCPUs (AMD EPYC).", "convergence of saddles, with the descents to their ends, by B3LYP-D4 in C-PCM water, in PySCF, 7 runs (29 atoms): 319 to 2,237 s each on 8 vCPUs (AMD EPYC).", "relaxation of the lowest candidates by B3LYP-D4 in C-PCM water, in PySCF, 4 runs (29 atoms): 487 to 858 s each on 8 vCPUs (AMD EPYC, Intel Xeon).", "vibrations by B3LYP-D4 in C-PCM water, in PySCF, 8 runs (21 to 29 atoms): 243 to 1,487 s each on 16 vCPUs (AMD EPYC, Intel Xeon).", "def2-TZVPD single points in PySCF, in four functionals in SMD water, and in ωB97M-V also in C-PCM and a vacuum, 17 runs (3 to 29 atoms): 18 to 2,030 s each on 4 vCPUs (AMD EPYC, Intel Xeon).", "search by a learned potential (OrbMol-v2) plus a model of solvation, 4 runs (3 to 8 atoms): 10 to 93 s each on 4 vCPUs (AMD EPYC).", "relaxation of the lowest candidates by B3LYP-D4 in C-PCM water, in PySCF, 5 runs (3 to 21 atoms): 16 to 242 s each on 4 vCPUs (AMD EPYC).", "vibrations by B3LYP-D4 in C-PCM water, in PySCF, 4 runs (3 to 8 atoms): 7 to 71 s each on 4 vCPUs (AMD EPYC).", "search by a learned potential (OrbMol-v2) plus a model of solvation (21 atoms): 900 s on 16 vCPUs (AMD EPYC)."]}